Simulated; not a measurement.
{"formula": "AgPd2F5", "space_group": "C2/m", "property": "dielectric response", "method": {"name": "r²SCAN finite displacements for the vibrations and the Born charges, by forces and Berry phases, and HSE06 perturbation theory for the electronic permittivity, at 0 K, in its magnetic order", "program": "dft", "known_error": "In our tests of this method on magnetic insulators in which HSE06 gave a value, most of them with a U, the electronic permittivity was typically 5% from the measured one (12 crystals, whose mean errors reached 10%), and the static one typically 7% (15, many measured at room temperature, whose mean errors reached 21%), but no tested crystal had a moment on a 4d or 5d metal."}, "notes": ["Perturbation theory here doesn't take r²SCAN with spin, so the electronic permittivity is HSE06's, on the same structure.", "The indices and the reflectance, at normal incidence, hold well below the gap and above the vibrations, and the polarisability is by Clausius and Mossotti's relation. A single permittivity is a mean over directions, and the single index and the reflectance follow from the mean electronic permittivity. The principal indices are listed lowest first, and the birefringence is their spread.", "Tensors have x along a and y in the plane of a and b, and a Born tensor is that of the atom at its site's listed position, with a row for each direction of the field. An element's sites are numbered in the structure's order.", "The listed frequencies are harmonic, at Γ and transverse, with each degenerate set given once. Stability away from Γ wasn't calculated.", "The remaining notes are on the crystal's structure and ground state.", "r²SCAN can choose the wrong magnetic order, or give one to a crystal that really has none."], "caution": "Some of these results are doubtful; see the notes after them.", "structure": {"cell": {"a": 11.661, "b": 7.066, "c": 6.093, "beta": 114.2}, "sites": [["Ag", "4i", 0.4157, 0, 0.6427], ["Pd", "2a", 0, 0, 0], ["Pd", "2c", 0, 0, 0.5], ["Pd", "4e", 0.25, 0.25, 0], ["F", "4i", 0.3636, 0, 0.0794], ["F", "8j", 0.1232, 0.197, 0.174], ["F", "8j", 0.1259, 0.2049, 0.6239]], "relaxed_in": "r²SCAN", "starting_structure": "a calculated one, made by putting other elements into a structure from the Materials Project or the Crystallography Open Database and relaxing it with the learned potential PET-OMat"}, "values": {"static_permittivity": null, "electronic_permittivity": 3.23, "ionic_permittivity": null, "refractive_index": 1.8, "principal_refractive_indices": [1.756, 1.81, 1.825], "birefringence": 0.07, "reflectance_below_the_gap": 0.081, "electronic_polarisability_Å3_per_formula_unit": 11.7, "static_permittivity_tensor": null, "electronic_permittivity_tensor": [[3.22, 0, 0.12], [0, 3.28, 0], [0.12, 0, 3.2]], "born_charges_e": [{"site": "Ag", "mean": 1.41, "tensor": [[1.19, 0, -0.04], [0, 1.64, 0], [-0.02, 0, 1.41]]}, {"site": "Pd1", "mean": 1.7, "tensor": [[1.35, 0, 1.24], [0, 2.49, 0], [0.9, 0, 1.26]]}, {"site": "Pd2", "mean": 1.72, "tensor": [[1.84, 0, 0.39], [0, 2.62, 0], [0.75, 0, 0.7]]}, {"site": "Pd3", "mean": 2.36, "tensor": [[2.67, -0.33, -0.05], [-0.29, 2.02, -0.2], [0.11, -0.16, 2.39]]}, {"site": "F1", "mean": -1.18, "tensor": [[-1.06, 0, -0.21], [0, -1.7, 0], [-0.24, 0, -0.78]]}, {"site": "F2", "mean": -1.07, "tensor": [[-1.38, -0.47, 0.09], [-0.6, -1.09, -0.33], [0.08, -0.32, -0.75]]}, {"site": "F3", "mean": -1.08, "tensor": [[-0.82, -0.46, -0.34], [-0.51, -1.16, -0.33], [-0.42, -0.35, -1.25]]}], "infrared_active_frequencies_cm-1": [17, 52, 75, 84, 92, 112, 120, 123, 133, 148, 148, 178, 184, 221, 226, 238, 252, 321, 333, 334, 348, 349, 408, 503, 505, 513, 518], "permittivity_that_each_adds": null, "other_optical_frequencies_cm-1": [40, 49, 49, 62, 99, 115, 180, 208, 211, 244, 271, 287, 328, 386, 417, 470, 471, 504], "highest_polar_longitudinal_frequency_cm-1": 559}, "ground_state": {"method": "r²SCAN", "program": "dft", "energy_above_hull_meV_per_atom": 56, "magnetic_order": "antiferromagnetic"}, "notes_on_the_results": {"notes": ["The static permittivity is too unsure to count as a result. A polar vibration, at 17 cm⁻¹, is too near zero to tell whether the crystal would distort, since for such a vibration a real frequency under 44 cm⁻¹ can't be told from an imaginary one. As calculated, the static permittivity would be 6.96 along b, and from 7.71 to 46.2 in the plane of a and c, with a mean of 20.3. The polar vibrations' mean frequency, weighted by what each adds and taken over inverse squares, is only roughly 19 cm⁻¹.", "The lowest optical vibration's kinetic energy is 71% Ag, 15% Pd and 14% F, and the highest one's 76% F and 24% Pd.", "Where the gap without exact exchange is narrow or closed, as it is here, HSE06's electronic permittivity can be far off.", "The structure's symmetry forbids piezoelectricity.", "For comparison, the crystal was relaxed again and calculated wholly in PBEsol, with a U of 3.5 eV on Pd. Its volume there is 0.8% smaller. Its gap on the k-mesh is then 1.60 eV. That gives a mean electronic permittivity of 4.01 and no firm static one, with the lowest vibration at 15i cm⁻¹. That relaxation, and any run in PBEsol with phonons or Berry phases, count in this record's times, but not in its values.", "The remaining notes are on the crystal's structure and ground state.", "The crystal's relaxation began in space group Imma with 16 atoms in the primitive cell, and didn't keep that symmetry.", "Without a U, the gap in r²SCAN of a compound with moments on an open d shell can be several times too narrow."]}, "run_times": {"this_property": ["r²SCAN finite-difference Γ-point phonons with their ground state (32 atoms, 96 k-points, spin-polarised): 65 min on 16 vCPUs (Intel Xeon).", "r²SCAN single point with Berry-phase polarisation, 28 runs (32 atoms, 6×6×6 k-mesh, spin-polarised): 80 s to 7.7 min each on 16 vCPUs, summing to 2.2 h.", "HSE06 single point (32 atoms, 18 k-points, spin-polarised): 2.0 min on 16 vCPUs (Intel Xeon).", "HSE06 DFPT permittivity and Born charges with their ground state (32 atoms, 18 k-points, further k-points of its own for the field's response, spin-polarised): 36 min on 32 vCPUs (Intel Xeon).", "PBEsol+U single point, 2 runs (32 atoms, 24 k-points, spin-polarised): 28 to 30 s each on 4 vCPUs (AMD EPYC).", "PBEsol+U single point (32 atoms, 96 k-points, spin-polarised): 28 s on 16 vCPUs (AMD EPYC).", "PBEsol+U search for the lowest filling of the orbitals (32 atoms, 9 k-points, spin-polarised, light settings): 34 s on 4 vCPUs (AMD EPYC).", "PBEsol+U relaxation (32 atoms, 24 k-points, spin-polarised, 10 steps): 31 s on 16 vCPUs (AMD EPYC).", "PBEsol+U single point with band energies, 2 runs (32 atoms, 96 k-points, spin-polarised): 34 s (bands at 35 k-points) and 51 s (bands at 65 k-points) on 16 vCPUs (AMD EPYC).", "PBEsol+U DFPT Γ-point phonons, permittivity and Born charges with their ground state (32 atoms, 32 k-points, further k-points of its own for the field's response, spin-polarised): 10 min on 16 vCPUs (Intel Xeon).", "PBEsol+U DFPT Γ-point phonons with their ground state (32 atoms, 144 k-points, spin-polarised): 46 min on 16 vCPUs (Intel Xeon).", "Together these used 89 vCPU-hours."]}}